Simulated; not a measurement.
{"formula": "MgTeO4", "space_group": "Pbcn", "property": "band gap", "method": {"name": "HSE06, without phonons or spin–orbit coupling, but for the values that name the coupling", "program": "dft", "known_error": "In our tests on 150 semiconductors to which it gave 1 to 4 eV, HSE06 missed the measured gap by 0.3 eV on average, and was up to about 1 eV too narrow in ionic ones."}, "notes": ["HSE06's band edges were sought on its k-mesh, at points where the ground state's bands lie at or near their edges, and where its own levels pointed to a narrower gap. So a place that symmetry doesn't fix is usually taken from those bands, and is only rough.", "The change that spin–orbit coupling makes to the gap is from HSE06 made self-consistent with it.", "Coordinates of k are in the reciprocal axes of the conventional cell."], "structure": {"cell": {"a": 4.657, "b": 11.904, "c": 4.932}, "sites": [["Mg", "4c", 0, 0.174, 0.25], ["Te", "4c", 0, 0.4231, 0.25], ["O", "8d", 0.2277, 0.4515, 0.5764], ["O", "8d", 0.2301, 0.3153, 0.0922]], "relaxed_in": "r²SCAN", "starting_structure": "a guess, made by putting other elements into another crystal's structure, and relaxing or resizing it with learned potentials"}, "values": {"band_gap_eV": 3.89, "gap_type": "indirect, but nearly direct", "valence_top_at": "near k = (0.43, 0, 0)", "conduction_bottom_at": "Γ", "least_direct_gap_eV": 3.91, "least_direct_gap_at": "Γ", "band_gap_with_spin_orbit_eV": 3.9, "least_direct_gap_with_spin_orbit_eV": 3.92}, "ground_state": {"method": "r²SCAN", "program": "dft", "energy_above_hull_meV_per_atom": 35, "band_gap_eV": 2.75, "band_gap_with_spin_orbit_eV": 2.75, "magnetic_order": "none"}, "notes_on_the_results": {"notes": ["The remaining notes are on the crystal's structure and ground state.", "The crystal lies 35 meV per atom above another structure of this formula, one from the Materials Project in space group P2/c."]}, "run_times": {"this_property": ["HSE06 single point with band energies, 2 runs (24 atoms): 15 s (18 k-points, bands at 1 k-point) and 18 s (36 k-points, bands at 6 k-points) on 16 vCPUs.", "HSE06+SOC single point with band energies (24 atoms, 18 k-points, bands at 1 k-point): 1.8 min on 32 vCPUs (Intel Xeon).", "Together these used 65 vCPU-minutes."]}}